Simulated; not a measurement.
{"formula": "Ca3Ag2Zn4", "space_group": "C2/m", "property": "relaxed structure and formation energy", "method": {"name": "r²SCAN", "program": "dft", "known_error": "On alloys and other crystals with few anions or none in our tests, it missed measured formation enthalpies by 0.05 eV per atom and volumes by 1.5% on average. Its competing phases and elements may have used any of our builds. Put on one zero, their energies agreed within 0.13 meV per atom in nine of ten, but about one magnetic run in fifty ended in another state."}, "notes": ["A learned potential took the relaxation's first steps, and DFT finished it. No distortion of lower symmetry was looked for, except any that an order of spins or orbitals brings, so the crystal may be unstable against one.", "The hull is built from a list of measured and predicted phases of these elements, in the same method. Most of those were relaxed by a learned potential and then loosely by DFT, which in a few left the potential's cell as it was.", "In our tests the cohesive energies of 22 transition metals missed by 0.4 eV per atom on average, and a compound carries its elements' errors in proportion.", "The states at the Fermi level are averaged over about 0.1 eV.", "A label such as Ca1 counts that element's sites, in the structure's order.", "The formation energy is relative to fcc Ca, fcc Ag and hcp Zn.", "Our list of phases has no other structure of this formula, so none was compared."], "structure": {"cell": {"a": 10.622, "b": 4.506, "c": 8.689, "beta": 105.91}, "sites": [["Ca", "2a", 0, 0, 0], ["Ca", "4i", 0.3832, 0, 0.6256], ["Ag", "4i", 0.2973, 0, 0.24], ["Zn", "4i", 0.0894, 0, 0.6324], ["Zn", "4i", 0.2706, 0, 0.9255]], "relaxed_in": "r²SCAN", "before_relaxation": {"source": "a calculated one from the Alexandria database", "space_group": "C2/m", "cell": {"a": 10.617, "b": 4.585, "c": 8.756, "beta": 105.6}, "sites": [["Ca", "2a", 0, 0, 0], ["Ca", "4i", 0.3853, 0, 0.6265], ["Ag", "4i", 0.292, 0, 0.2431], ["Zn", "4i", 0.0902, 0, 0.6322], ["Zn", "4i", 0.275, 0, 0.9258]]}}, "values": {"formation_energy_eV_per_atom": -0.261, "energy_above_hull_meV_per_atom": 46, "cohesive_energy_eV_per_atom": 2.25, "band_gap_eV": 0.0, "states_at_fermi_level_per_eV_per_atom": 0.52, "unenhanced_sommerfeld_coefficient_mJ_per_K2_per_mol_of_atoms": 1.22, "density_g_per_cm3": 4.96, "volume_Å3_per_atom": 22.22, "magnetic_order": "none", "dimensions_of_bonding": 3, "is_polar": false, "nearest_neighbours_Å": {"Zn–Zn": 2.55, "Ag–Zn": 2.65, "Ca–Zn": 3.11}, "neighbours": {"Ca1": "8 Zn (2 at 3.11, 4 at 3.25 and 2 at 3.57 Å), 2 Ag at 3.27 Å and 4 Ca at 3.87 Å", "Ca2": "6 Zn at 3.13 to 3.25 Å, 4 Ag (1 at 3.22, 1 at 3.27 and 2 at 3.37 Å) and 5 Ca (1 at 3.73, 2 at 3.80 and 2 at 3.87 Å)", "Ag": "5 Zn (2 at 2.65, 2 at 2.66 and 1 at 2.67 Å) and 5 Ca (1 at 3.22, 2 at 3.27 and 2 at 3.37 Å)", "Zn1": "2 Zn at 2.55 and 2.74 Å, 2 Ag at 2.65 Å and 6 Ca at 3.13 to 3.57 Å", "Zn2": "3 Ag (2 at 2.66 and 1 at 2.67 Å), 3 Zn (2 at 2.69 and 1 at 2.74 Å) and 4 Ca (1 at 3.11, 1 at 3.15 and 2 at 3.25 Å)"}, "lowest_mixture_of_other_formulas": [{"formula": "CaZn2", "space_group": "Imma", "share_of_atoms": 0.556, "formation_energy_eV_per_atom": -0.318, "structure_is_from": "the Materials Project"}, {"formula": "Ca2Ag3Zn", "space_group": "Cm", "share_of_atoms": 0.444, "formation_energy_eV_per_atom": -0.294, "structure_is_from": "OQMD"}], "energy_above_that_mixture_meV_per_atom": 46}, "notes_on_the_results": {"notes": ["No lower state came from starting with parallel or opposed spins."]}, "run_times": {"relaxation_and_ground_state": ["The learned potential PET-MAD, first guess at the structure, which DFT may not use (9 atoms): 15 s on 4 vCPUs (AMD EPYC).", "r²SCAN single point, 3 runs (9 atoms): from 10 s (180 k-points, light settings) to 27 s (50 k-points, spin-polarised) on 4 vCPUs (Intel Xeon), summing to 50 s.", "r²SCAN single point, 9 runs: from 5 s to 18 s (both of those: 9 atoms, 180 k-points, spin-polarised, light settings) on 16 vCPUs, summing to 98 s.", "r²SCAN relaxation (9 atoms, 200 k-points, 5 steps): 18 s on 16 vCPUs (Intel Xeon).", "r²SCAN single point with band energies (9 atoms, 240 k-points, bands at 314 k-points): 28 s on 16 vCPUs (Intel Xeon).", "Together these used 43 vCPU-minutes."]}}